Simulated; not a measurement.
{"what": "The passage of one Pb atom through monolayer 1H-MoS₂ with two neighbouring S vacancies in the upper face.", "series": ["Metals through monolayer 1H-MoS₂ with two neighbouring S vacancies in the upper face (the metal changes)", "Pb through openings in monolayer 1H-MoS₂ (the opening changes)"], "method": "Plane-wave PAW DFT in our DFT code, with a smooth cutoff about 450 eV, Gaussian smearing of 0.01 eV, a dipole correction and a search for lower electronic states at each minimum and top. Structures, and every value that names no other method, are from r²SCAN+rVV10 on Γ alone, at its own lattice constant. The values of HSE06+rVV10, rev-vdW-DF2, RPBE are single points at those structures, and not their own minima or saddles. HSE06's rVV10 has our DFT code's own fitted damping. RPBE has no dispersion. Each value under energies includes the change that r²SCAN+rVV10 gave on a Γ-centred 3×3 k-mesh. The periodic cell is neutral, with one guest, and the sheet free-standing, with no substrate, metal film or field. Energies are static, with no zero-point or thermal terms, and with collinear spin and no spin–orbit coupling.", "search": "The learned potential PET-MAD-S 1.6 proposed the structures: it dropped the atom on up to ten spots of each face (or of one, where they're alike) and put it at 16 random places in the sheet, all within 2.3 Å of the defect's middle, and relaxed 14 ways through, of which 2 had their minima relaxed in DFT. The minima and tops given here were then relaxed in r²SCAN+rVV10, with every atom free and the cell fixed, the tops by a climbing elastic band. The atom was also dropped into the widest channel in r²SCAN+rVV10 itself. The path is the lowest over all those hops, which may be joined through copies by symmetry. Hops that looked far lower than the highest weren't climbed. No path was tried on which the atom stays behind in place of one of the sheet's, so a lower route may exist.", "lab_check": "The barriers are unchecked, as we found no measured one for a metal's passage through a known opening. Against related measurements, mostly on supported sheets or bulk crystals, r²SCAN+rVV10 missed two of our marks. Taking a top under the free atom's energy plus 0.3 eV as passable, it gave 4 of 5 reported outcomes (3 of them inferred with DFT's help), but not the only one that was blocked, Au at bilayer silica. For K on graphene it gave a binding 46% (0.46 eV) stronger, and a height just over 7% lower, than those on graphite, against marks of 25% and 7%. It met our marks on 6 bond lengths in graphene's holes (1.2% off on average; 4 are EXAFS fits of N-doped carbon powders) and on adatoms' sites and magnetism (5 of 6 right, but not Co's site).", "known_errors": "The search can miss a lower path or minimum. A second one, with other random starts and twice the effort, moved 5 of 58 random cases' barriers by over 0.1 eV: one down by 0.4 eV (53%), and four up by 8 to 14%. Another learned potential led DFT to a barrier over 0.1 eV lower in 2 of 27 (by 4 to 5%), and to such a deeper minimum in 1 of 28 (by 7% of its binding). Cells about twice as large moved 10 barriers by 0.05 eV on average (1.5% of their mean, but 45% of the smallest), and their binding energies by up to 7%, though the cases that depend most on the k-mesh weren't among them. In 4 cases VASP, on the same structures, differed by up to 0.02 eV in the barrier (at most 8%) and up to 0.13 eV in the binding energy (29% of that one).", "definitions": "A minimum counts if the guest has pulled none of the sheet's atoms from its place and lies within 3.1 Å of the defect's axis, or else only where no other was found. A landing is the lowest such one that an atom dropped from that side relaxed into, which can lie within the sheet, or at which the proposed paths stopped at over 2.1 Å from the middle on that side, if the way from there has the same top. A barrier is the path's top over that landing, so it leaves out the energy to get away again afterwards. The binding energy is the free atom's and the empty sheet's, less that of the deepest minimum that counts, which needn't lie on the path. A height is over the sheet's middle plane, as that lies about the atom. The solid metal is fcc Pb.", "empty_sheet": {"cell": "Mo27S52", "unstrained_lattice_constant_A": 3.172, "faces_are_alike": false, "widest_straight_channel_radius_to_the_nuclei_A": 1.65, "cell_moment_muB": {"r²SCAN+rVV10": 0.0, "HSE06+rVV10": 0.0, "rev-vdW-DF2": 0.0, "RPBE": 0.0}, "highest_filled_and_lowest_empty_level_from_the_upper_vacuum_eV": {"r²SCAN+rVV10": [-6.02, -4.98], "HSE06+rVV10": [-6.29, -4.82]}, "about": "This is the lowest form that was found from starts near the plain cut. One whose atoms have hopped to other sites could be lower.", "largest_move_as_the_opening_relaxed_A": 0.29}, "free_atom_moment_muB": {"r²SCAN+rVV10": 2.0, "HSE06+rVV10": 2.0, "rev-vdW-DF2": 2.0, "RPBE": 2.0}, "outcome": "In r²SCAN+rVV10 the cell's moment is 2 μB at the upper landing and 0 at the top, so the barrier assumes that the spin changes freely on the way.", "energies": {"barrier_from_above_eV": {"r²SCAN+rVV10": 6.33, "HSE06+rVV10": 6.31, "rev-vdW-DF2": 6.17, "RPBE": 6.24}, "barrier_from_below_eV": {"r²SCAN+rVV10": 4.84, "HSE06+rVV10": 4.72, "rev-vdW-DF2": 4.81, "RPBE": 4.99}, "binding_energy_eV": {"r²SCAN+rVV10": 3.34, "HSE06+rVV10": 3.74, "rev-vdW-DF2": 3.26, "RPBE": 2.41}, "top_over_the_free_atom_eV": {"r²SCAN+rVV10": 2.99, "HSE06+rVV10": 2.57, "rev-vdW-DF2": 2.92, "RPBE": 3.83}, "deepest_minimum_over_the_solid_metal_eV": {"r²SCAN+rVV10": -0.24}, "top_over_the_solid_metal_eV": {"r²SCAN+rVV10": 6.09}, "deepest_minimum_over_an_adatom_on_the_perfect_sheet_eV": {"r²SCAN+rVV10": -2.23, "HSE06+rVV10": -2.63, "rev-vdW-DF2": -2.09, "RPBE": -1.82}, "top_over_an_adatom_on_the_perfect_sheet_eV": {"r²SCAN+rVV10": 4.1, "HSE06+rVV10": 3.68, "rev-vdW-DF2": 4.08, "RPBE": 4.43}}, "agreement": {"barrier_from_above": "The 4 functionals span 0.16 eV (3% of r²SCAN+rVV10's value), and agree on the sign.", "binding_energy": "The 4 functionals span 1.33 eV (40% of r²SCAN+rVV10's value), and agree on the sign.", "top_over_the_free_atom": "The 4 functionals span 1.26 eV (42% of r²SCAN+rVV10's value), and agree on the sign."}, "rates": {"about": "log₁₀ of the passages a second of an atom at the upper landing, by Arrhenius's law with an assumed, and not calculated, attempt frequency of 10¹³ per second. It leaves out getting away on the far side, and the atom's leaving by easier ways.", "at_100_C": {"r²SCAN+rVV10": -72.5, "HSE06+rVV10": -72.2, "rev-vdW-DF2": -70.3, "RPBE": -71.3, "spread_in_decades": 2.2}, "at_400_C": {"r²SCAN+rVV10": -34.4, "HSE06+rVV10": -34.2, "rev-vdW-DF2": -33.2, "RPBE": -33.7, "spread_in_decades": 1.2}}, "landing_from_above": {"height_A": 2.45, "nearest_neighbours_A": {"Mo": [3.04, 3.05, 3.13]}, "guest_hirshfeld_moment_muB": 0.24, "guest_bader_charge_e": 0.56, "largest_move_of_a_sheet_atom_A": 0.13, "cell_moment_muB": {"r²SCAN+rVV10": 2.0, "HSE06+rVV10": 2.0, "rev-vdW-DF2": 2.0, "RPBE": 2.0}, "highest_filled_and_lowest_empty_level_from_the_upper_vacuum_eV": {"r²SCAN+rVV10": [-5.43, -4.92], "HSE06+rVV10": [-5.77, -4.77]}}, "landing_from_below": {"height_A": -3.46, "nearest_neighbours_A": {"S": [2.67, 2.67, 2.71]}, "guest_hirshfeld_moment_muB": 0.0, "guest_bader_charge_e": 1.04, "largest_move_of_a_sheet_atom_A": 0.16, "cell_moment_muB": {"r²SCAN+rVV10": 0.0, "HSE06+rVV10": 0.0, "rev-vdW-DF2": 0.0, "RPBE": 0.0}, "highest_filled_and_lowest_empty_level_from_the_upper_vacuum_eV": {"r²SCAN+rVV10": [-5.39, -4.84], "HSE06+rVV10": [-5.8, -4.72]}}, "top_of_the_path": {"height_A": -1.31, "nearest_neighbours_A": {"S": [2.39, 2.41], "Mo": [2.61, 2.9, 3.04, 3.2]}, "guest_hirshfeld_moment_muB": 0.0, "guest_bader_charge_e": 0.7, "sheet_bonds_opened": ["Mo–S from 2.35 to 4.30 Å", "Mo–S from 2.37 to 4.05 Å"], "sheet_bonds_made": ["Mo–S from 3.68 to 2.58 Å"], "largest_move_of_a_sheet_atom_A": 1.15, "cell_moment_muB": {"r²SCAN+rVV10": 0.0, "HSE06+rVV10": 0.0, "rev-vdW-DF2": 0.0, "RPBE": 0.0}, "highest_filled_and_lowest_empty_level_from_the_upper_vacuum_eV": {"r²SCAN+rVV10": [-5.63, -4.91], "HSE06+rVV10": [-5.92, -4.78]}, "energy_of_bending_the_sheet_alone_eV": 7.05}, "path": {"about": "From above to below, in r²SCAN+rVV10, without the finer mesh. Energies count from the landing from above, and the images' include the smearing's entropy.", "steps": [{"minimum_eV": 0.0, "height_A": 2.45, "nearest_neighbours_A": {"Mo": [3.04, 3.05, 3.13]}}, {"hop": "climbed", "top_eV": 6.29, "images_height_A": [2.45, 2.24, 1.45, 0.36, -0.52, -1.31, -2.93, -3.42, -3.46], "images_eV": [0.0, 3.37, 4.94, 5.75, 5.99, 6.29, 4.19, 1.64, 1.5], "images_cell_moment_muB": [2.0, 2.0, 0.0, 0.0, 0.0, 0.0, 0.0, 0.0, 0.0]}, {"minimum_eV": 1.5, "height_A": -3.46, "nearest_neighbours_A": {"S": [2.67, 2.67, 2.71]}}], "crosses_this_far_from_the_axis_A": 1.2, "higher_paths_tops_eV": [7.1]}, "structures": {"about": "Cartesian positions in Å, from r²SCAN+rVV10, of the guest and of 24 of the sheet's atoms about its way.", "cell": [[14.276, 8.242, 0.0], [-14.276, 8.242, 0.0], [0.0, 0.0, 17.0]], "empty": ["Mo 2.29 -0.49 -0.14", "S 3.82 -1.36 1.50", "S 3.97 -1.36 -1.61", "S -3.85 1.38 1.53", "S -3.96 1.39 -1.58", "Mo -0.72 -0.41 -0.17", "S 0.77 -1.40 -1.71", "Mo -2.32 2.27 -0.09", "S -0.82 1.36 -1.71", "S -2.33 4.05 1.52", "S -2.41 4.12 -1.60", "Mo 0.72 2.22 -0.14", "S 2.13 1.23 1.49", "S 2.38 1.37 -1.64", "Mo -0.80 5.00 -0.04", "S 0.73 3.99 1.50", "S 0.81 4.11 -1.61", "Mo -2.32 -3.16 -0.01", "S -0.73 -4.03 1.53", "S -0.78 -4.13 -1.58", "Mo 0.80 -3.15 -0.09", "Mo -3.89 -0.43 -0.01", "S -2.17 -1.25 1.49", "S -2.34 -1.35 -1.62"], "landing_from_above": ["Pb -0.69 1.24 2.35", "Mo 2.31 -0.48 -0.11", "S 3.84 -1.37 1.51", "S 3.96 -1.36 -1.60", "S -3.89 1.37 1.55", "S -3.98 1.37 -1.58", "Mo -0.73 -0.49 -0.16", "S 0.80 -1.39 -1.70", "Mo -2.37 2.29 -0.07", "S -0.81 1.35 -1.64", "S -2.35 4.07 1.55", "S -2.39 4.14 -1.58", "Mo 0.78 2.24 -0.11", "S 2.26 1.27 1.52", "S 2.41 1.36 -1.62", "Mo -0.80 5.02 -0.01", "S 0.76 4.03 1.52", "S 0.80 4.13 -1.59", "Mo -2.34 -3.18 -0.02", "S -0.74 -4.03 1.52", "S -0.78 -4.13 -1.59", "Mo 0.79 -3.15 -0.09", "Mo -3.92 -0.45 0.00", "S -2.24 -1.32 1.52", "S -2.38 -1.37 -1.63"], "landing_from_below": ["Pb -0.78 -0.45 -3.58", "Mo 2.34 -0.35 -0.20", "S 3.81 -1.32 1.46", "S 4.00 -1.36 -1.61", "S -3.87 1.37 1.54", "S -4.01 1.39 -1.60", "Mo -0.79 -0.45 -0.16", "S 0.83 -1.39 -1.67", "Mo -2.39 2.24 -0.11", "S -0.79 1.42 -1.67", "S -2.33 4.01 1.51", "S -2.40 4.13 -1.59", "Mo 0.87 2.20 -0.20", "S 2.24 1.29 1.51", "S 2.48 1.43 -1.72", "Mo -0.79 4.99 -0.03", "S 0.76 3.95 1.46", "S 0.82 4.14 -1.61", "Mo -2.33 -3.19 -0.02", "S -0.75 -4.04 1.54", "S -0.80 -4.17 -1.60", "Mo 0.74 -3.19 -0.11", "Mo -3.93 -0.42 -0.02", "S -2.21 -1.27 1.50", "S -2.41 -1.39 -1.63"], "top_of_the_path": ["Pb -1.28 0.03 -1.51", "Mo 2.55 -0.53 -0.18", "S 3.92 -1.38 1.53", "S 4.16 -1.46 -1.65", "S -3.75 1.42 1.30", "S -4.12 1.43 -1.76", "Mo 0.12 -0.78 0.54", "S 0.99 -1.52 -1.59", "Mo -2.38 2.48 -0.42", "S -0.83 2.18 -2.43", "S -2.33 4.04 1.38", "S -2.50 4.40 -1.75", "Mo 0.58 2.35 -0.33", "S 1.69 1.06 1.44", "S 2.39 1.39 -1.66", "Mo -0.82 5.08 -0.12", "S 0.64 3.96 1.41", "S 0.87 4.28 -1.67", "Mo -2.34 -3.21 -0.08", "S -0.76 -4.03 1.54", "S -0.77 -4.20 -1.58", "Mo 0.86 -3.29 -0.09", "Mo -3.98 -0.43 -0.18", "S -2.19 -1.26 1.39", "S -2.85 -1.72 -2.04"]}, "run_times": ["relaxation with r²SCAN+rVV10 in our DFT code (3 atoms): 6 s on 8 vCPUs (AMD EPYC).", "starting structures, relaxed by the learned potential PET-MAD-S 1.6 (79 atoms): 52 s on 4 vCPUs (AMD EPYC).", "r²SCAN+rVV10 relaxations in our DFT code, with searches for lower electronic states, 25 runs (79 to 80 atoms): 93 to 2,244 s each on 16 vCPUs (AMD EPYC, Intel Xeon).", "a search for resting places and paths, by the learned potential PET-MAD-S 1.6 (80 atoms): 1,069 s on 8 vCPUs (Intel Xeon).", "r²SCAN+rVV10 climbing elastic band in our DFT code, with a search for lower electronic states at its top, 2 runs (80 atoms): 4,855 to 5,317 s each on 16 vCPUs (Intel Xeon).", "single points in our DFT code, with searches for lower electronic states, by r²SCAN+rVV10, rev-vdW-DF2, RPBE, 5 runs (1 to 80 atoms): 247 to 2,498 s each on 16 vCPUs (AMD EPYC, Intel Xeon).", "HSE06+rVV10 single point in our DFT code, started from r²SCAN+rVV10's, with searches for lower electronic states, 3 runs (80 atoms): 40 to 81 s each on one H100.", "single points in our DFT code, with searches for lower electronic states, by r²SCAN+rVV10 (79 atoms): 357 s on 16 vCPUs (AMD EPYC).", "HSE06+rVV10 single point in our DFT code, started from r²SCAN+rVV10's, with searches for lower electronic states, 2 runs (1 to 79 atoms): 20 to 31 s each on one H200.", "r²SCAN+rVV10 relaxation of the solid metal in our DFT code (1 atoms): 16 s on 8 vCPUs (AMD EPYC)."]}